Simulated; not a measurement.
{"formula": "B4C", "space_group": "Cm", "property": "core-level shift in X-ray photoemission", "of": {"line": "C 1s", "reference": "graphite, in space group 194"}, "method": {"name": "r²SCAN without spin–orbit coupling, with a core electron taken out of one atom in a supercell of 90 atoms, and the valence electrons relaxed (ΔSCF). Our own script subtracts the reference crystal's result", "program": "VASP 6.6.1, with our DFT code and pydefect 0.10.1 for a charged supercell's images", "known_error": "In our tests on 31 lines of mostly covalent crystals with a gap and no oxygen or halogen, it missed the measured shifts by 0.3 eV on average, usually too high, and by about 0.9 in diamond, AlN and ZnS, while in ionic oxides most shifts were about 1 eV too high."}, "notes": ["The hole leaves the supercell charged. The screening part includes a correction of +0.35 eV for its periodic images, with the electrons' permittivity of 6.7 to 6.9 that our DFT code gives in r²SCAN.", "Counted from the valence band's top, as the known error's measurements of such crystals are too, a shift tells as much of that top as of the atom's charge. Counted from the Fermi level, as most spectra are, the line would lie higher by up to that top's real distance from the conduction band. The top is r²SCAN's, whose error differs between kinds of state, so a small shift between two crystals with unlike tops may be the functional's.", "The sites of C are numbered as the structure lists them, and a value without a site is the mean over its atoms.", "A positive shift is a higher binding energy than the reference's. The initial-state part is from the level's depth in the ground state, and the screening part is positive where the hole is screened less well than in the reference. Satellites, vibrations and surfaces are left out.", "The level's depth is from the crystal's own cell, and the screening part from two runs of the supercell with the same settings, with the hole and without. There the hole's atom is a species of its own, and the others may have softer PAW files.", "The reference was calculated at its measured structure.", "The remaining notes are on the crystal's structure and ground state.", "The gap in r²SCAN is typically 20 to 30% too narrow, by our tests."], "structure": {"cell": {"a": 8.753, "b": 5.594, "c": 5.045, "beta": 118.8}, "sites": [["B", "2a", 0, 0, 0], ["B", "2a", 0.1853, 0, 0.6569], ["B", "2a", 0.3835, 0, 0.6313], ["B", "2a", 0.694, 0, 0.8085], ["B", "4b", 0.0249, 0.1625, 0.324], ["B", "4b", 0.1327, 0.2567, 0.1186], ["B", "4b", 0.251, 0.2543, 0.5142], ["B", "4b", 0.3567, 0.161, 0.3041], ["C", "2a", 0.1965, 0, 0.9945], ["C", "2a", 0.5729, 0, 0.9234], ["C", "2a", 0.8176, 0, 0.701]], "relaxed_in": "r²SCAN", "starting_structure": "a calculated one from the Alexandria database"}, "values": {"binding_energy_from_the_valence_band_top_eV": 282.44, "binding_energy_shift_eV": -1.96, "initial_state_part_eV": -2.09, "screening_part_eV": 0.13, "binding_energy_from_the_valence_band_top_by_site_eV": {"C1": 283.84, "C2": 281.82, "C3": 281.68}, "binding_energy_shift_by_site_eV": {"C1": -0.56, "C2": -2.58, "C3": -2.72}, "initial_state_part_by_site_eV": {"C1": -0.36, "C2": -2.9, "C3": -3.02}, "screening_part_by_site_eV": {"C1": -0.21, "C2": 0.31, "C3": 0.3}, "counted_from": "the valence band's top", "reference_counted_from": "the Fermi level"}, "ground_state": {"method": "r²SCAN", "program": "our DFT code", "energy_above_hull_meV_per_atom": 0, "magnetic_order": "none"}, "run_times": {"this_property": ["Our DFT code, r²SCAN DFPT permittivity and Born charges with their ground state (15 atoms, 80 k-points, 80-point k-mesh for the density and further k-points of its own for the field's response): 8 s on 16 vCPUs (AMD EPYC).", "pydefect, image-charge correction: 1 s on 4 vCPUs (AMD EPYC).", "Its runs, timed or not, include those on its reference."]}}